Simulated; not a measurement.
{"formula": "K2Ge(IO3)6", "space_group": "R-3", "property": "elastic stiffness", "method": {"name": "r²SCAN, from the stresses under strains of about 1% with the atoms relaxed, at 0 K", "program": "dft", "known_error": "In our tests of r²SCAN on semiconductors and insulators without moments, the bulk modulus was typically 6% from the measured one (167 crystals), and the shear modulus 4%, mostly too high (57)."}, "notes": ["The constants are the independent ones, in Voigt's notation, with x along a and y in the plane of a and b.", "The first three moduli are a polycrystal's, as Hill's means of Reuss's and Voigt's bounds, and they give the sound speeds and the Debye temperature. The hydrostatic bulk modulus is a single crystal's, in the limit of zero pressure. The minimum conductivity is Cahill's estimate of what vibrations alone would carry in the same solid fully disordered, at high temperature, and isn't the crystal's.", "An elastically stable crystal can still have unstable vibrations.", "The values leave out spin–orbit coupling.", "The remaining notes are on the crystal's structure and ground state.", "The gap in r²SCAN is typically 20 to 30% too narrow, by our tests."], "values": {"bulk_modulus_GPa": 29.7, "shear_modulus_GPa": 21.8, "young_modulus_GPa": 52.5, "poisson_ratio": 0.21, "elastically_stable": true, "elastic_constants_GPa": {"C11": 66.4, "C12": 25.8, "C13": 8.0, "C33": 55.7, "C44": 22.6, "C14": 3.6, "C15": 5.3}, "density_g_per_cm3": 4.86, "hydrostatic_bulk_modulus_GPa": 29.1, "bulk_modulus_bounds_GPa": [29.1, 30.2], "shear_modulus_bounds_GPa": [20.7, 22.9], "universal_anisotropy_index": 0.57, "bulk_over_shear_modulus": 1.36, "young_moduli_along_x_y_z_GPa": [52.4, 52.4, 54.3], "linear_compressibilities_along_x_y_z_per_TPa": [9.53, 9.53, 15.2], "longitudinal_sound_speed_km_per_s": 3.48, "transverse_sound_speed_km_per_s": 2.12, "mean_sound_speed_km_per_s": 2.34, "debye_temperature_K": 281, "minimum_lattice_thermal_conductivity_W_per_m_K": 0.7}, "structure": {"cell": {"a": 11.167, "c": 11.394}, "sites": [["K", "6c", 0, 0, 0.3244], ["Ge", "3a", 0, 0, 0], ["I", "18f", 0.0208, 0.4104, 0.7742], ["O", "18f", 0.0532, 0.5716, 0.3611], ["O", "18f", 0.0641, 0.5362, 0.1205], ["O", "18f", 0.0794, 0.1556, 0.1013]], "relaxed_in": "r²SCAN", "starting_structure": "a measured one from the Crystallography Open Database"}, "ground_state": {"method": "r²SCAN", "program": "dft", "energy_above_hull_meV_per_atom": 0, "magnetic_order": "none"}, "run_times": {"this_property": ["r²SCAN relaxation in a fixed cell for the elastic constants, 5 runs (27 atoms, 54 k-points): from 15 s (4 steps) to 52 s (7 steps) on 16 vCPUs (AMD EPYC), summing to 3.1 min."]}}